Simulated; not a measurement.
{"formula": "Ta2N3", "space_group": "Pnma", "property": "dilute substitutional solute", "of": {"solute": "Al"}, "method": {"name": "r²SCAN supercell, relaxed in a fixed cell and corrected for its strain", "program": "dft", "known_error": "In pure non-magnetic metals, plain r²SCAN missed 22 measured heats of solution by 0.13 eV on average and up to 0.5, 32 changes of volume by 0.6 Å³ and up to 3.8, with transition metals' the worst, and 18 bindings with a vacancy by 0.07 eV and up to 0.2, and all three heats at saturation were 0.3 to 0.7 eV too high; no compound was checked."}, "notes": ["One atom of Al took the place of one of Ta or N in a supercell of 80 atoms that repeats every 10.1 Å, and the atoms were relaxed in the fixed cell. Each of five unlike sites was calculated.", "An element's sites are numbered in the order in which the structure lists them.", "The values leave out spin–orbit coupling."], "values": {"replaces": "Ta", "site": ["Ta", "4c", 0.021, 0.25, 0.1869], "heat_of_solution_from_its_element_eV": -0.2, "chemical_potential_of_the_replaced_atom_for_that_heat_from_its_element_eV": -1.7, "heat_of_solution_at_saturation_eV": 2.05, "change_of_volume_Å3_per_solute_atom": -2.1}, "structure": {"cell": {"a": 8.19, "b": 2.981, "c": 8.148}, "sites": [["Ta", "4c", 0.021, 0.25, 0.1869], ["Ta", "4c", 0.1938, 0.25, 0.5051], ["N", "4c", 0.121, 0.25, 0.9515], ["N", "4c", 0.2802, 0.25, 0.1998], ["N", "4c", 0.4535, 0.25, 0.8747]], "relaxed_in": "r²SCAN", "starting_structure": "a calculated one from the Materials Cloud three-dimensional crystals database, as copied in the data set Massive Atomic Diversity"}, "ground_state": {"method": "r²SCAN", "program": "dft", "energy_above_hull_meV_per_atom": 55, "magnetic_order": "none"}, "notes_on_the_results": {"notes": ["Its heat of solution on Ta1 is −0.20 eV, counted from fcc Al (space group Fm-3m), so dissolving it gives off heat. By these energies the host lies above a mixture of other phases, and so can't grow in equilibrium. The conditions that those would set stand in for its growth, with a chemical potential, counted from the element at 0 K, of −1.70 eV for Ta. Those conditions are richer in its gas than 1 bar at 1000 K, so that limit isn't kept here. The heat would be 0.17 eV on Ta2, 2.25 eV on N2, 2.73 eV on N1 and 5.76 eV on N3. At saturation the heat on Ta1 is 2.05 eV, with chemical potentials, counted from the elements at 0 K, of −2.24 eV for Al and −1.70 eV for Ta, in equilibrium with solid TaN from the Materials Project, solid Ta₃N₅ from the Materials Project and solid AlN from the Materials Project. The higher the heat at saturation, the less dissolves. The host lies 55 meV per atom above its competing phases of other formulas, and is taken as level with them for the chemical potentials, which is a convention: setting them by the host and some of those phases could move a heat by many times that much.", "With the Al on Ta1, relaxing moves the nearest atoms: 7 N by between 0.10 Å inwards and 0.13 Å outwards. The Al ends 0.29 Å off the site, and as nearest neighbours has 7 N at 1.95 to 2.54 Å. By the cell's stress and the host's bulk modulus, each atom of Al would shrink the crystal by 2.1 Å³, or 21% of a mean atom's volume. The solute is set against the supercell relaxed without it, which lies 0.15 eV under the undistorted crystal. This state has no moments, and no run started with one on the solute.", "On Ta2 the Al would change the volume by −1.1 Å³, and has 8 N at 1.92 to 3.00 Å and 2 Ta at 2.97 Å. On N1 it would change the volume by +10.1 Å³, ends 1.40 Å off the site, and has 3 N at 1.78 to 1.87 Å. On N3 it would change the volume by +12.1 Å³, ends 0.69 Å off the site, and has 4 N at 1.99 to 2.36 Å and 1 Ta at 2.27 Å.", "With the Al on N2, a check fails. The crystal itself has a lower form, into which the defect lets it relax. With the atom put back, the supercell of 80 atoms relaxes to 3 meV per atom under the crystal, or 0.21 eV in all. There Ta has moved furthest, by 0.06 Å, and to within 0.1 Å the space group is P2_1/c. In a metal, so small a gain may come from the sampling of k-points. That bears only on a much dearer site's figure.", "No site between the atoms was calculated. Each cell was relaxed again after the Al had been pushed 0.3 Å off its place, so that no symmetry could hold it. That lowered the cell's energy by 2.35 eV for the lone Al on N2, and the results above are for that form. That relaxation also gained 0.02 eV for the lone Al on Ta1, but a later run or check failed there, so the results above leave that out. A lower form may still have been missed. Zero-point motion and the entropy of vibrations are left out."]}, "run_times": {"this_property": ["Choice of a supercell: 3 s on 16 vCPUs (AMD EPYC).", "r²SCAN single point (20 atoms, 768 k-points): 20 s on 16 vCPUs (AMD EPYC).", "r²SCAN single point, 2 runs (20 atoms, 768 k-points): 88 to 94 s each on 4 vCPUs (Intel Xeon).", "r²SCAN single point, 21 runs (80 atoms): from 94 s (3×3×3 k-mesh, spin-polarised) to 11 min (192 k-points, spin-polarised) on 16 vCPUs, summing to 82 min.", "r²SCAN relaxation in a fixed cell, 18 runs (80 atoms, 3×3×3 k-mesh): from 58 s (6 steps) to 7.1 min (20 steps) on 16 vCPUs, summing to 48 min.", "Together these used 35 vCPU-hours.", "Its runs, timed or not, include those on the perfect crystal, but not any shared ones behind its elements' energies and its competing phases."]}}